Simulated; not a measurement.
{"material": "P6₃/mmc Ti₂GaN(0001) on Pnma Cr₃C(010)", "family": "joints between two conductors", "design": {"substrate": "Cr3C", "film": "Ti2GaN", "fit": 1}, "method": "One abrupt interface between two stoichiometric slabs in vacuum, at 0 K, with the film strained to the substrate. Indices are on the axes of each space group's standard setting. Each crystal was relaxed beforehand in r²SCAN+rVV10 in VASP. The learned potential PET-MAD ranked its faces and endings, and with D3 chose the arrangement, and but for magnetic metals and some other magnets set the film's thinning and inner displacements and each slab's far face, which DFT holds as they are. r²SCAN+rVV10 in our DFT code (PAW, 480 eV, dipole correction) relaxed up to 6 Å on each side of the interface, and the same atoms of each slab alone, for up to three pairs of endings. The values are those of the pair with the highest work of separation less the cost of its two cuts, which is the potential's less what the bare slabs gain in DFT.", "check_against_measurements": {"summary": "The works were compared with published values for 30 pairs. The 6 pairs of solid elements, whose values rest on estimated surface energies, were 0.27 J/m² off (root mean square), but the 24 of a metal on a carbide, nitride or boride, mostly measured as liquid drops and then raised by 28% (the median by which the solid metals' calculated surface energies exceed their liquids' measured surface tensions), were 1.3 J/m² too high on average, and their differences hardly beat predicting none (1.15 against 1.26 J/m²). The work functions of 41 faces, nearly all of elements, were 0.31 eV off, and 0.11 eV too low on average. Works between other compounds, and the distance, are unchecked. About a fifth of the library was added after this comparison: most of its magnets, ordered alloys and semimetals, every crystal of over 24 atoms, and those with Pr, Nd or a noble gas.", "properties": {"work of separation": {"bar": "missed, with an error in a change of 1.18 J/m², against a bar of 0.45 and 1.44 for predicting no change", "least_change_taken_as_resolved": "1.45 J/m²"}, "contact potential": {"bar": "missed, with an error in a change of 0.41 eV, against a bar of 0.30 and 0.82 for predicting no change", "least_change_taken_as_resolved": "0.45 eV"}}}, "warnings": ["Nothing tests how far the two crystals would react in time, or whether this interface could be grown. Other faces, endings or oxygen contents can give very different values."], "substrate": {"formula": "Cr3C", "space_group": "Pnma", "lattice_lengths_A": [5.187, 6.558, 4.47], "face": "(010)", "cells_in_the_ending": 1, "outer_planes_before_relaxing": "Cr₂, Cr₂ at 0.7 Å, Cr₂C₂ at 2.0 Å", "on_the_relaxed_bare_face": "each element's outermost atom lies at a depth of 0.0 Å for Cr and 1.9 Å for C", "bare_work_function_eV": 4.73}, "film": {"formula": "Ti2GaN", "space_group": "P6_3/mmc", "lattice_lengths_A": [2.993, 2.993, 13.243], "face": "(0001)", "cells_in_the_ending": 1, "outer_planes_before_relaxing": "Ti, N at 1.2 Å, Ti at 2.3 Å", "on_the_relaxed_bare_face": "each element's outermost atom lies at a depth of 0.0 Å for Ti, 1.1 Å for N and 4.4 Å for Ga", "note": "The lattice lengths are the unstrained crystal's, and the bare levels the strained film's.", "bare_work_function_eV": 4.87}, "fit": "6 cells of Ti₂GaN(0001) on 2 of Cr₃C(010), with [1-100] along [100], in 46.4 Å² and 112 atoms; the film is strained by +0.1% and −0.4% in the plane and +0.2% along its normal", "values": {"work_of_separation_J_per_m2": 5.93, "shortest_distance_across_A": 2.49, "contact_potential_eV": 0.15}, "standard_errors": {}, "definitions": {"work_of_separation_J_per_m2": "The energy to part the interface into two relaxed slabs, with the film still strained.", "shortest_distance_across_A": "The shortest distance between an atom of the substrate and one of the film.", "contact_potential_eV": "The film's work function less the substrate's, on the bare faces that join."}, "search": ["the learned potential PET-MAD, with D3's dispersion, relaxed 96 placings of 6 pairs of endings, and has a work of separation of 6.35 J/m² for this one", "Cr₃C ends, before relaxing and in one cell of its face, in Cr₂, Cr₂ at 0.7 Å, Cr₂C₂ at 2.0 Å", "Ti₂GaN ends, before relaxing and in one cell of its face, in Ti, N at 1.2 Å, Ti at 2.3 Å"], "other_endings": ["in the same DFT with Cr₃C ending in Cr₂C₂, Cr₂ at 1.3 Å, Cr₂ at 2.0 Å, which ranks 0.72 J/m² behind: contact potential +0.88 eV and work of separation 5.25 J/m², with a bare work function of 4.00 eV for Cr₃C and Ti–C nearest across (its joined cell's furthest atom, of Cr, moved 0.68 Å)", "in the same DFT with Cr₃C ending in Cr₂, Cr₂C₂ at 1.3 Å, Cr₂ at 2.6 Å, which ranks 1.05 J/m² behind: contact potential +0.58 eV and work of separation 5.16 J/m², with a bare work function of 4.29 eV for Cr₃C and Ti–Cr nearest across (its joined cell's furthest atom, of Cr, moved 0.61 Å)"], "bonding": "shortest distance across 2.49 Å (Ti–Cr, the film's atom first); contacts within 1.17 times their covalent radii and 0.7 Å of both atoms' shortest: Ti–Cr 43.1 per nm² at 2.49–3.19 Å", "structure": {"cell_A": [[0.0, 5.187, 0.0], [-8.94, 0.0, 0.0], [0.0, 0.0, 38.4]], "symbols": "Cr Cr C C Cr Cr Cr Cr Cr Cr C C Cr Cr Cr Cr Cr Cr C C Cr Cr Cr Cr Cr Cr C C Cr Cr Cr Cr Cr Cr C C Cr Cr Cr Cr Cr Cr C C Cr Cr Cr Cr Cr Cr C C Cr Cr Cr Cr Cr Cr C C Cr Cr Cr Cr Ga Ti N Ti Ga Ti N Ti Ga Ti N Ti Ga Ti N Ti Ga Ti N Ti Ga Ti N Ti Ga Ti N Ti Ga Ti N Ti Ga Ti N Ti Ga Ti N Ti Ga Ti N Ti Ga Ti N Ti", "substrate_atoms": 64, "positions_from_the_learned_potential_A": [[-0.65, 5.1, 6.88], [-1.59, 2.51, 6.89], [-4.28, 3.29, 6.91], [-2.43, 0.69, 6.91], [-3.78, 1.66, 7.9], [-2.92, 4.25, 7.9], [-0.71, 3.51, 8.78], [-1.52, 0.91, 8.78], [-3.76, 0.16, 9.98], [-2.94, 2.75, 9.98], [-0.29, 1.93, 10.02], [-1.94, 4.52, 10.02], [-1.52, 0.9, 11.29], [-0.71, 3.5, 11.29], [-2.95, 4.28, 12.01], [-3.76, 1.69, 12.01], [-0.69, 5.06, 13.29], [-1.55, 2.46, 13.29], [-4.15, 3.25, 13.29], [-2.55, 0.65, 13.29], [-3.79, 1.68, 14.52], [-2.91, 4.27, 14.52], [-0.68, 3.55, 15.34], [-1.55, 0.95, 15.34], [-3.84, 0.15, 16.51], [-2.97, 2.75, 16.53], [-0.31, 1.99, 16.55], [-1.92, 4.58, 16.55], [-1.66, 1.05, 17.89], [-0.57, 3.65, 17.9], [-2.77, 3.95, 18.4], [-3.9, 1.3, 18.43], [-5.12, 5.1, 6.88], [-6.06, 2.51, 6.89], [-8.75, 3.29, 6.91], [-6.9, 0.69, 6.91], [-8.25, 1.66, 7.9], [-7.39, 4.25, 7.9], [-5.18, 3.51, 8.78], [-5.99, 0.91, 8.78], [-8.23, 0.16, 9.98], [-7.41, 2.75, 9.98], [-4.76, 1.93, 10.02], [-6.41, 4.52, 10.02], [-5.99, 0.9, 11.29], [-5.18, 3.5, 11.29], [-7.42, 4.28, 12.01], [-8.23, 1.69, 12.01], [-5.16, 5.06, 13.29], [-6.02, 2.46, 13.29], [-8.62, 3.25, 13.29], [-7.02, 0.65, 13.29], [-8.26, 1.68, 14.52], [-7.38, 4.27, 14.52], [-5.16, 3.52, 15.33], [-6.02, 0.93, 15.33], [-8.21, 0.16, 16.52], [-7.33, 2.74, 16.51], [-4.89, 1.99, 16.62], [-6.28, 4.58, 16.62], [-6.15, 0.97, 18.02], [-5.02, 3.57, 18.03], [-7.28, 3.89, 18.42], [-8.4, 1.36, 18.4], [-0.37, 0.85, 31.52], [-1.86, 5.17, 29.36], [-0.37, 4.31, 28.2], [-0.37, 0.85, 27.04], [-1.86, 5.17, 24.91], [-0.38, 0.86, 22.76], [-0.38, 4.32, 21.62], [-1.87, 0.02, 20.41], [-3.35, 0.85, 31.52], [-4.84, 5.17, 29.36], [-3.35, 4.31, 28.2], [-3.35, 0.85, 27.04], [-4.84, 5.17, 24.91], [-3.36, 0.85, 22.77], [-3.35, 4.32, 21.65], [-4.86, 5.1, 20.41], [-1.86, 3.44, 31.52], [-3.35, 2.58, 29.36], [-1.86, 1.71, 28.2], [-1.86, 3.44, 27.04], [-3.35, 2.58, 24.91], [-1.86, 3.46, 22.76], [-1.86, 1.73, 21.62], [-3.36, 2.58, 20.5], [-6.33, 0.85, 31.52], [-7.82, 5.17, 29.36], [-6.33, 4.31, 28.2], [-6.33, 0.85, 27.04], [-7.82, 5.17, 24.91], [-6.33, 0.85, 22.78], [-6.33, 4.28, 21.64], [-7.81, 5.17, 20.5], [-4.84, 3.44, 31.52], [-6.33, 2.58, 29.36], [-4.84, 1.71, 28.2], [-4.84, 3.44, 27.04], [-6.33, 2.58, 24.91], [-4.85, 3.44, 22.78], [-4.85, 1.69, 21.64], [-6.32, 2.51, 20.41], [-7.82, 3.44, 31.52], [-0.37, 2.58, 29.36], [-7.82, 1.71, 28.2], [-7.82, 3.44, 27.04], [-0.37, 2.58, 24.91], [-7.82, 3.44, 22.77], [-7.82, 1.73, 21.65], [-0.37, 2.62, 20.41]], "relaxed_positions_A": [[-0.65, 5.1, 6.88], [-1.59, 2.51, 6.89], [-4.28, 3.29, 6.91], [-2.43, 0.69, 6.91], [-3.78, 1.66, 7.9], [-2.92, 4.25, 7.9], [-0.71, 3.51, 8.78], [-1.52, 0.91, 8.78], [-3.76, 0.16, 9.98], [-2.94, 2.75, 9.98], [-0.29, 1.93, 10.02], [-1.94, 4.52, 10.02], [-1.52, 0.9, 11.29], [-0.71, 3.5, 11.29], [-2.95, 4.28, 12.01], [-3.76, 1.69, 12.01], [-0.69, 5.06, 13.29], [-1.55, 2.46, 13.29], [-4.15, 3.25, 13.29], [-2.55, 0.65, 13.29], [-3.77, 1.67, 14.53], [-2.93, 4.27, 14.54], [-0.7, 3.55, 15.33], [-1.54, 0.96, 15.33], [-3.87, 0.14, 16.53], [-2.97, 2.75, 16.54], [-0.27, 1.99, 16.53], [-1.96, 4.58, 16.53], [-1.65, 1.06, 17.86], [-0.58, 3.65, 17.86], [-2.77, 3.94, 18.42], [-3.89, 1.3, 18.44], [-5.12, 5.1, 6.88], [-6.06, 2.51, 6.89], [-8.75, 3.29, 6.91], [-6.9, 0.69, 6.91], [-8.25, 1.66, 7.9], [-7.39, 4.25, 7.9], [-5.18, 3.51, 8.78], [-5.99, 0.91, 8.78], [-8.23, 0.16, 9.98], [-7.41, 2.75, 9.98], [-4.76, 1.93, 10.02], [-6.41, 4.52, 10.02], [-5.99, 0.9, 11.29], [-5.18, 3.5, 11.29], [-7.42, 4.28, 12.01], [-8.23, 1.69, 12.01], [-5.16, 5.06, 13.29], [-6.02, 2.46, 13.29], [-8.62, 3.25, 13.29], [-7.02, 0.65, 13.29], [-8.25, 1.68, 14.54], [-7.4, 4.27, 14.53], [-5.17, 3.52, 15.31], [-6.0, 0.92, 15.31], [-8.2, 0.16, 16.54], [-7.31, 2.73, 16.53], [-4.89, 1.99, 16.62], [-6.29, 4.58, 16.62], [-6.13, 0.97, 18.01], [-5.04, 3.56, 18.01], [-7.28, 3.89, 18.44], [-8.41, 1.35, 18.42], [-0.37, 0.84, 31.56], [-1.86, 5.17, 29.4], [-0.38, 4.3, 28.24], [-0.38, 0.84, 27.08], [-1.86, 5.16, 24.95], [-0.38, 0.86, 22.78], [-0.38, 4.31, 21.64], [-1.87, 0.02, 20.42], [-3.35, 0.84, 31.56], [-4.84, 5.17, 29.4], [-3.36, 4.3, 28.24], [-3.36, 0.84, 27.08], [-4.84, 5.16, 24.95], [-3.35, 0.84, 22.8], [-3.36, 4.31, 21.68], [-4.85, 5.1, 20.43], [-1.86, 3.44, 31.56], [-3.35, 2.57, 29.4], [-1.87, 1.71, 28.24], [-1.87, 3.44, 27.08], [-3.35, 2.57, 24.95], [-1.85, 3.45, 22.78], [-1.86, 1.72, 21.64], [-3.36, 2.56, 20.53], [-6.33, 0.84, 31.56], [-7.82, 5.17, 29.4], [-6.34, 4.3, 28.24], [-6.34, 0.84, 27.08], [-7.82, 5.16, 24.95], [-6.32, 0.84, 22.79], [-6.33, 4.28, 21.67], [-7.81, 5.15, 20.53], [-4.84, 3.44, 31.56], [-6.33, 2.57, 29.4], [-4.85, 1.71, 28.24], [-4.85, 3.44, 27.08], [-6.33, 2.57, 24.95], [-4.85, 3.43, 22.79], [-4.85, 1.68, 21.67], [-6.32, 2.51, 20.43], [-7.82, 3.44, 31.56], [-0.37, 2.57, 29.4], [-7.83, 1.71, 28.24], [-7.83, 3.44, 27.08], [-0.37, 2.57, 24.95], [-7.82, 3.43, 22.8], [-7.82, 1.72, 21.68], [-0.37, 2.61, 20.42]], "largest_force_eV_per_A": 0.029}, "run_times": ["structure search with the learned potential PET-MAD and D3 (112 atoms): 328 s on 16 vCPUs (AMD EPYC).", "r²SCAN+rVV10 relaxation of a slab in our DFT code, 7 runs (48 to 112 atoms): 53 to 456 s each on 16 vCPUs (AMD EPYC, Intel Xeon).", "r²SCAN+rVV10 single point of a slab in our DFT code, 7 runs (48 to 112 atoms): 33 to 446 s each on 16 vCPUs (AMD EPYC, Intel Xeon)."]}